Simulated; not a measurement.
{"series": "In adatoms at steps of Re", "what_changes": "the step", "about": "These values are gathered from the members' own records, and the series may have further members that aren't given here. A pair of members is compared in the methods that have both. The methods disagree on it if two put it in opposite orders, each by more than any stated margin, and it's otherwise too close to tell if one is within that margin. Signs are counted likewise. A percentage is null where the mean size is within the margin. Agreement between methods doesn't show that they're right.", "quantities": [{"quantity": "barrier for hopping along the step's foot, in eV", "methods_and_checks": ["Plane-wave PAW in the DFT code. Sites and paths were searched on a learned potential that was corrected to each member's first method, and were converged in every semilocal one, while any hybrid's values are single points. The steps lie only four to six rows apart, and wider terraces weren't tried. That, the slab's thinness and its k-mesh can each move a small value by a large part of itself. A barrier for hopping is the highest saddle on the lowest route that was found from the adatom's lowest site to a copy of it, less that site's energy. Against 5 measured barriers along steps, r²SCAN+rVV10's median error is 35% (0.27 eV), and against 10 measured Ehrlich–Schwoebel barriers it is 0.15 eV (120% of their mean size), with 0.68 eV the worst. PBEsol's are 39% and 136%, and RPBE's 30% and 98%. Always guessing the median measured value would err by 18% and 0.05 eV (44%), so both miss our marks. It was noticed afterwards that one measured descent probably counts from a trap at the step's brink. Counted so, r²SCAN+rVV10's median error falls to 0.10 eV (85%), which still misses. Real steps have kinks, at which descent can be easier."], "members": [{"member": "a B step (with a triangular microfacet) of Re(0001)", "r²SCAN+rVV10": 0.227, "PBEsol": 0.225, "RPBE": 0.134}, {"member": "an A step (with a square microfacet) of Re(0001)", "r²SCAN+rVV10": 0.336, "PBEsol": 0.337, "RPBE": 0.265}], "agreement": {"margin": 0.02, "all methods": {"on_each_member's_sign": {"agree": 2, "disagree": 0}, "on_each_pair's_order": {"agree": 1, "disagree": 0}}, "PBEsol against r²SCAN+rVV10": {"on_each_member's_sign": {"agree": 2, "disagree": 0}, "on_each_pair's_order": {"agree": 1, "disagree": 0}, "mean_difference": -0.0005, "mean_absolute_difference_as_percent_of_the_mean_size": 0.5, "mean_absolute_difference_in_changes_between_members_as_percent_of_their_mean_size": 2.8}, "RPBE against r²SCAN+rVV10": {"on_each_member's_sign": {"agree": 2, "disagree": 0}, "on_each_pair's_order": {"agree": 1, "disagree": 0}, "mean_difference": -0.082, "mean_absolute_difference_as_percent_of_the_mean_size": 29.1, "mean_absolute_difference_in_changes_between_members_as_percent_of_their_mean_size": 20.2}}}, {"quantity": "Ehrlich–Schwoebel barrier, by a hop, in eV", "methods_and_checks": ["Plane-wave PAW in the DFT code. Sites and paths were searched on a learned potential that was corrected to each member's first method, and were converged in every semilocal one, while any hybrid's values are single points. The steps lie only four to six rows apart, and wider terraces weren't tried. That, the slab's thinness and its k-mesh can each move a small value by a large part of itself. An Ehrlich–Schwoebel barrier is the descent's saddle less that of the terrace's hop. Against 5 measured barriers along steps, r²SCAN+rVV10's median error is 35% (0.27 eV), and against 10 measured Ehrlich–Schwoebel barriers it is 0.15 eV (120% of their mean size), with 0.68 eV the worst. PBEsol's are 39% and 136%, and RPBE's 30% and 98%. Always guessing the median measured value would err by 18% and 0.05 eV (44%), so both miss our marks. It was noticed afterwards that one measured descent probably counts from a trap at the step's brink. Counted so, r²SCAN+rVV10's median error falls to 0.10 eV (85%), which still misses. Real steps have kinks, at which descent can be easier."], "members": [{"member": "a B step (with a triangular microfacet) of Re(0001)", "r²SCAN+rVV10": 0.188, "PBEsol": 0.203, "RPBE": 0.112}, {"member": "an A step (with a square microfacet) of Re(0001)", "r²SCAN+rVV10": 0.208, "PBEsol": 0.197, "RPBE": 0.157}], "agreement": {"margin": 0.02, "all methods": {"on_each_member's_sign": {"agree": 2, "disagree": 0}, "on_each_pair's_order": {"agree": 0, "disagree": 0, "too_close_to_tell": 1}}, "PBEsol against r²SCAN+rVV10": {"on_each_member's_sign": {"agree": 2, "disagree": 0}, "on_each_pair's_order": {"agree": 0, "disagree": 0, "too_close_to_tell": 1}, "mean_difference": 0.002, "mean_absolute_difference_as_percent_of_the_mean_size": 6.6, "mean_absolute_difference_in_changes_between_members_as_percent_of_their_mean_size": null}, "RPBE against r²SCAN+rVV10": {"on_each_member's_sign": {"agree": 2, "disagree": 0}, "on_each_pair's_order": {"agree": 0, "disagree": 0, "too_close_to_tell": 1}, "mean_difference": -0.0635, "mean_absolute_difference_as_percent_of_the_mean_size": 32.1, "mean_absolute_difference_in_changes_between_members_as_percent_of_their_mean_size": null}}}, {"quantity": "energy at the step's foot, from the terrace, in eV", "methods_and_checks": ["Plane-wave PAW in the DFT code. Sites and paths were searched on a learned potential that was corrected to each member's first method, and were converged in every semilocal one, while any hybrid's values are single points. The steps lie only four to six rows apart, and wider terraces weren't tried. That, the slab's thinness and its k-mesh can each move a small value by a large part of itself. It is negative where the step's foot binds the adatom more strongly than the terrace does. It wasn't checked against measurements."], "members": [{"member": "a B step (with a triangular microfacet) of Re(0001)", "r²SCAN+rVV10": -0.485, "PBEsol": -0.51, "RPBE": -0.295}, {"member": "an A step (with a square microfacet) of Re(0001)", "r²SCAN+rVV10": -0.794, "PBEsol": -0.799, "RPBE": -0.57}], "agreement": {"margin": 0.02, "all methods": {"on_each_member's_sign": {"agree": 2, "disagree": 0}, "on_each_pair's_order": {"agree": 1, "disagree": 0}}, "PBEsol against r²SCAN+rVV10": {"on_each_member's_sign": {"agree": 2, "disagree": 0}, "on_each_pair's_order": {"agree": 1, "disagree": 0}, "mean_difference": -0.015, "mean_absolute_difference_as_percent_of_the_mean_size": 2.3, "mean_absolute_difference_in_changes_between_members_as_percent_of_their_mean_size": 6.5}, "RPBE against r²SCAN+rVV10": {"on_each_member's_sign": {"agree": 2, "disagree": 0}, "on_each_pair's_order": {"agree": 1, "disagree": 0}, "mean_difference": 0.207, "mean_absolute_difference_as_percent_of_the_mean_size": 32.4, "mean_absolute_difference_in_changes_between_members_as_percent_of_their_mean_size": 11.0}}}, {"quantity": "adsorption energy at the step's foot, in eV", "methods_and_checks": ["Plane-wave PAW in the DFT code. Sites and paths were searched on a learned potential that was corrected to each member's first method, and were converged in every semilocal one, while any hybrid's values are single points. The steps lie only four to six rows apart, and wider terraces weren't tried. That, the slab's thinness and its k-mesh can each move a small value by a large part of itself. An adsorption energy is from the clean slab and the free atom, and is negative where the atom binds. Against 26 measured adsorption energies of metal atoms, nearly all on metals, r²SCAN+rVV10's median error is 26% (0.53 eV; always guessing the measured median gives 15%), and it binds too strongly in 21. That misses our mark of 10%."], "members": [{"member": "a B step (with a triangular microfacet) of Re(0001)", "r²SCAN+rVV10": -3.705, "PBEsol": -3.73, "RPBE": -2.767}, {"member": "an A step (with a square microfacet) of Re(0001)", "r²SCAN+rVV10": -4.038, "PBEsol": -4.025, "RPBE": -3.053}], "agreement": {"margin": 0.02, "all methods": {"on_each_member's_sign": {"agree": 2, "disagree": 0}, "on_each_pair's_order": {"agree": 1, "disagree": 0}}, "PBEsol against r²SCAN+rVV10": {"on_each_member's_sign": {"agree": 2, "disagree": 0}, "on_each_pair's_order": {"agree": 1, "disagree": 0}, "mean_difference": -0.006, "mean_absolute_difference_as_percent_of_the_mean_size": 0.5, "mean_absolute_difference_in_changes_between_members_as_percent_of_their_mean_size": 11.4}, "RPBE against r²SCAN+rVV10": {"on_each_member's_sign": {"agree": 2, "disagree": 0}, "on_each_pair's_order": {"agree": 1, "disagree": 0}, "mean_difference": 0.962, "mean_absolute_difference_as_percent_of_the_mean_size": 24.8, "mean_absolute_difference_in_changes_between_members_as_percent_of_their_mean_size": 14.1}}}]}